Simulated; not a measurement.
{"formula": "Pr2Te4O11", "space_group": "C2/c", "property": "the band gap in LAK, TASK, mTASK or HLE17, semilocal stand-ins for a hybrid", "method": {"name": "a meta-GGA made for gaps, starting from the crystal as relaxed in r²SCAN", "program": "VASP 6.6.1", "settings": {"functional": "LAK"}, "run_in": "LAK", "in_general": "Each meta-GGA is self-consistent on the ground state's structure and magnetic order, without spin–orbit coupling. Against measured gaps, our mean signed errors for s–p semiconductors and for insulators over 4.5 eV were: TASK +0.1 and −0.5 eV, mTASK +0.4 and +0.5, LAK −0.2 and −2.4, HLE17 −0.3 and −1.7, and r²SCAN −0.6 and −2.5. All were low for oxides with empty d shells, and TASK averaged −0.7 in oxides and fluorides. VASP gives the levels, and our own scripts find the band edges. Any check in GPAW calls Libxc through a wrapper of our own for LAK and HLE17, and makes some of its PAW files afresh.", "caveats": ["Our PAW files hold the 4f electrons of Pr in the core, as those of a trivalent ion, so its 4f moments and levels are left out unless a method treats that shell by name."]}, "structure": {"cell": {"a": 12.756, "b": 5.283, "c": 16.475, "beta": 105.44}, "sites": [["Pr", "8f", 0.1178, 0.2449, 0.0375], ["Te", "8f", 0.1184, 0.2261, 0.7011], ["Te", "8f", 0.1319, 0.2205, 0.3727], ["O", "4e", 0, 0.6522, 0.25], ["O", "8f", 0.0255, 0.0953, 0.6008], ["O", "8f", 0.0734, 0.3765, 0.4531], ["O", "8f", 0.1456, 0.45, 0.1716], ["O", "8f", 0.2073, 0.0389, 0.9421], ["O", "8f", 0.2515, 0.4312, 0.3727]], "relaxed_in": "r²SCAN", "starting_structure": "a measured one from the Crystallography Open Database"}, "values": {"band_gap_in_LAK_in_eV": 4.0, "excess_of_the_least_direct_gap_over_the_band_gap_in_LAK_in_eV": 0.19}, "notes_on_the_results": {"notes": ["Band gap in LAK, by VASP, on the structure that r²SCAN gave: 4.00 eV, indirect, from Γ to a point near k = (0, 0.57, 0). The least direct gap is 4.19 eV, at a point near k = (1, 0.34, 0). Here k is in the reciprocal axes of the conventional cell.", "Band gap in r²SCAN itself, by our DFT code in the ground state: 3.84 eV, indirect, from Γ to a point near k = (0, 0.57, 0)."]}, "run_times": {"this_calculation": ["VASP, LAK ground state and band-edge search (34 atoms, 25 k-points): 30 min on 16 vCPUs (AMD EPYC)."]}}